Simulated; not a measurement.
{"formula": "PbTiO3", "space_group": "P4mm", "property": "phonon-limited carrier mobility", "of": {"carriers": "holes"}, "method": {"name": "Iterated Boltzmann equation with all phonons and electron–phonon matrix elements in PBEsol at the structure given, dipoles and quadrupoles included, on bands that our own script fitted to HSE06's, with spin–orbit coupling in the bands but not in the permittivities", "program": "ABINIT 10.8.3, and our DFT code for HSE06's bands", "known_error": "It leaves out defects, dopants, polarons and two-phonon scattering, and in our tests ten mobilities of crystals without oxygen came out 0.7 to 3.2 times those measured, and those of KTaO₃'s and anatase's electrons, which lie in bands of d states, five and eight times. Those tests didn't give the force constants the widened gap's screening."}, "notes": ["The conductivity mass is the harmonic mean over three axes.", "Values without an axis are means over directions.", "Spin–orbit coupling, which the permittivities lack, can bring the bands' edges up to about 1 eV closer with so heavy an element, so the electronic permittivity may be too low.", "The acoustic phonons' share is that of the resistivity's mean over directions, on the coarser mesh of wavevectors.", "The remaining notes are on the crystal's structure and ground state.", "The gap in r²SCAN is typically 20 to 30% too narrow, by our tests."], "caution": "Some of these results are doubtful; see the notes after them.", "values": {"drift_mobility_300K_cm2_per_V_s": 70, "drift_mobility_by_axis_300K_cm2_per_V_s": {"a": 87, "c": 36}, "weighted_mobility_300K_cm2_per_V_s": 73, "diffusion_coefficient_300K_cm2_per_s": 1.8, "momentum_relaxation_time_300K_fs": 23, "acoustic_branches_share_of_resistance_to_nearest_5_percent": 25, "conductivity_mass_300K_in_electron_masses": 0.58, "conductivity_mass_by_axis_300K_in_electron_masses": {"a": 0.47, "c": 1.0}, "density_of_states_mass_of_all_valleys_300K_in_electron_masses": 1.0, "effective_density_of_states_300K_1e19_per_cm3": 2.6, "modelled_seebeck_coefficient_at_1e18_per_cm3_300K_microvolt_per_K": 440, "modelled_highest_power_factor_300K_microwatt_per_cm_K2": 7.3, "electronic_permittivity": 5.6, "static_permittivity": 41.9, "highest_phonon_energy_meV": 108}, "structure": {"cell": {"a": 3.842, "c": 4.486}, "sites": [["Pb", "1a", 0, 0, 0], ["Ti", "1b", 0.5, 0.5, 0.4515], ["O", "1b", 0.5, 0.5, 0.8396], ["O", "2c", 0.5, 0, 0.3486]], "relaxed_in": "r²SCAN", "starting_structure": "a measured one from the Crystallography Open Database"}, "measured": ["The measured static permittivity is 34, along c, at constant strain, at room temperature, by impedance measurement, on a single crystal of one domain (Li et al., Eighth International Meeting on Ferroelectricity, 1993).", "The measured static permittivity is 101, in the basal plane, at constant strain, at room temperature, by impedance measurement, on a single crystal of one domain (Li et al., Eighth International Meeting on Ferroelectricity, 1993).", "A static permittivity can change greatly with temperature where a phonon is soft."], "ground_state": {"method": "r²SCAN", "program": "our DFT code", "energy_above_hull_meV_per_atom": 0, "magnetic_order": "none"}, "notes_on_the_results": {"notes": ["The holes lie in two valleys at X.", "The permittivities are PBEsol's, with its gap widened by 1.22 eV, as much as HSE06 widens it between PBEsol's edges. 1/ε∞ − 1/ε₀, together with the polar phonons' energy, sets how strongly those of long wavelength scatter. At shorter wavelengths the scattering keeps more of PBEsol's own screening.", "The long-range part of PBEsol's force constants is given the same widened gap's screening, by our own script. That is approximate, since its reach in wavevector (0.25 Å⁻¹) is our own choice. It stiffens the polar phonons further from Γ than their fields are strengthened, which can leave the mobility a little too high.", "The Seebeck coefficient and the power factor are from a model with these carriers alone, in which the conductivity is a power of the energy, fitted to the Boltzmann equation's solution. The power factor is the highest within the doping that the model covers, at about 3 × 10¹⁹ per cm³. The model leaves out scattering by dopants, screening by their carriers, and phonon drag. In our tests on 19 samples of seven crystals, within the doping that it covers, it gave 0.3 to 1.4 times the measured Seebeck coefficients, and typically 0.8 times. It gave 1.2 to 6 times four measured power factors. Whether a crystal with so wide a gap can be doped that far isn't calculated. With a third as many wavevectors the power factor is 16% higher.", "With PBEsol's own bands (conductivity mass 0.6 mₑ) and electronic permittivity (6.5), the mobility would be about the same. With a third as many wavevectors for the carriers, the mobility is 19% higher, so a finer mesh would probably lower it further. That is for the mean. The coarser mesh gives 100 in the basal plane and 42 along c.", "So large a static permittivity rests on soft harmonic phonons, in a functional that didn't relax the structure, and may be far off. Seven such crystals got 0.5 to 4.7 times their measured values, and typically 1.2 times.", "The remaining notes are on the crystal's structure and ground state.", "Its cell's c ends 8% longer than in the measured structure from which it began, which is beyond the usual error."]}, "run_times": {"this_property": ["ABINIT, PBEsol search for band valleys with its ground state (5 atoms, bands with spin–orbit coupling): 13 min on 32 vCPUs (AMD EPYC).", "ABINIT, PBEsol DFPT electron–phonon coupling with its ground state and iterative Boltzmann mobilities, 2 runs (5 atoms, 4×4×4 q-mesh, k-meshes up to 40×40×24 near the band edge, bands with spin–orbit coupling): 67 to 77 min each on 60 vCPUs.", "Of the other, which is a whole calculation too, this record uses only the comparison on PBEsol's own bands."]}}